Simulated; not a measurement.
{"fragment": "CH3NC(CH2)NCH", "formula": "C4H6N2", "face": "Ru(10-11)", "about": "Part of a network of reactions for the thermal atomic layer deposition of Ru on itself. The slab was cut from the crystal at rev-vdW-DF2's lattice (a = 2.711, c = 4.276 Å), and is 6.5 Å thick, with its lowest 50% of atoms held. In rev-vdW-DF2 its surface energy is 10% above that of the lowest face that was tried, (0001). In rev-vdW-DF2's tests of this slab with Cl, CO and an adatom, a finer k-mesh than the energies' moved an energy of adsorption by up to 0.02 eV (1.0%), a wider cell (where the site was the same) by 0.008 eV (0.4%), and more held layers by 0.09 eV (4.8%), where the percentages are of those energies' mean size.", "method": "Plane-wave PAW DFT. rev-vdW-DF2 made the structures and vibrations, from starts that learned potentials proposed, and r²SCAN+rVV10, optB88-vdW and RPBE are single points on those structures. optB88-vdW is close kin to rev-vdW-DF2, so their agreement shows little, and RPBE has no dispersion, so it binds large fragments too weakly. A star marks what is adsorbed. Each fragment is alone in its cell on a clean face, where a film that grows is crowded and rough. Energies are electronic, with no zero-point energy unless they say so. The slab is Ru56, with its lowest 28 atoms held, in a cell of 0.93 nm² by 22.5 Å, with a dipole correction. Its k-mesh is 2×2 shifted for structures and 3×3 for energies, which are extrapolated from a Gaussian smearing of 0.2 eV. Each energy had a search for lower electronic states. rev-vdW-DF2's also tested for a magnet, and the other methods have spin only where it found one. Free molecules and solids were relaxed in rev-vdW-DF2 too, in cells and meshes of their own, and each method has one cutoff for them and the slab. Atoms count as bonded within 1.22 times the sum of their covalent radii plus 0.1 Å, and hollows of different stacking aren't told apart. Wavenumbers are with the slab held still, so by the reduced mass the stretch of a bond to one of its atoms is too low, by up to about half where that atom is much the lighter.", "search": "The learned potential PET-MAD relaxed 112 starts, which were made by docking it at random sites. It then tried 96 changes to the lowest. Another learned potential relaxed 144 more starts. DFT relaxed 5 of the proposed structures.", "known_errors": ["Against 9 binding energies of H, O and small molecules on Ru, Rh and Ir, derived from measurements, the mean absolute error was 0.33 eV (29% of the mean size) in rev-vdW-DF2, 0.49 (43%) in r²SCAN+rVV10, 0.33 (29%) in optB88-vdW and 0.29 (25%) in RPBE. In rev-vdW-DF2, all of them were too strong. RPBE's error is mostly that of NH₃ and two alkanes, which it binds too weakly or not at all. In rev-vdW-DF2, 7 differences between them of over 0.2 eV (0.61 on average) were 25% off, and 100% had the right sign. So rev-vdW-DF2 missed our pass mark (0.2 eV and 25%, with differences under 50% off and 85% right in sign). Trends between faces are barely tested. No measured case had a halogen, a precursor or a large ligand, or was on Mo or a compound.", "A random 75 early fragments were searched again, about three times as hard and from another seed. In rev-vdW-DF2 that found a state over 0.1 eV lower (3% of a mean formation energy) in 6 of them, by at most 0.8 eV. The larger ones among them had had about 50 to 65 starts on PET-MAD, where later ones have 112."], "first_starts_that_became_something_else_on_PET-MAD": {"CH3NC(CH2)CHN*": 1, "CH3NC(CH2)NC* + H*": 1, "cyclo[C(CH2)(NCH3)CHN]*": 1}, "formation_energy_eV": {"reaction": "4 CH4(g) + 2 NH3(g) → CH3NC(CH2)NCH* + 8 H2(g)", "rev-vdW-DF2": 3.34, "r²SCAN+rVV10": 3.77, "optB88-vdW": 3.41, "RPBE": 5.81, "range": "2.47 eV, 61% of their mean size (0.43 eV without RPBE)", "signs": "agree"}, "in_rev-vdW-DF2": {"bonded": "C to 3 Ru; N to 1 Ru; C to 1 Ru (×2); N to 2 Ru", "bonds_to_the_slab_Å": {"C1–Ru(s)": [2.05, 2.22, 2.32], "N3–Ru(s)": [2.06], "C4–Ru(s)": [2.47], "C5–Ru(s)": [2.19], "N8–Ru(s)": [2.04, 2.12]}, "own_bonds_Å": {"C1–N3": 1.42, "N3–C4": 1.38, "C4–C5": 1.43, "C4–N8": 1.45, "N8–C9": 1.48}, "bader_charge_e": -0.96, "bader_charges_e": {"C1": -0.04, "N3": -0.97, "C4": 0.61, "C5": -0.13, "N8": -0.96, "C9": 0.31}, "work_function_eV": {"clean": 5.2, "with_it": 4.47}, "d_band_centre_of_the_bonded_atoms_when_clean_eV": -1.38, "largest_move_of_a_slab_atom_Å": 0.21, "wavenumbers_cm-1": "110 140 168 220 253 287 319 359 391 449 480 539 582 650 680 688 794 897 901 1015 1023 1081 1108 1131 1207 1290 1376 1401 1414 1421 2905 2913 2960 2973 3013 3075", "poses_and_their_eV_above_it_on_the_structures_mesh": [["C to 3 Ru; N to 1 Ru; C to 1 Ru (×2); N to 2 Ru", 0.0], ["C to 2 Ru; N to 2 Ru (×2); C to 1 Ru (×2)", 0.02], ["C to 3 Ru; N to 1 Ru; C to 2 Ru; C to 1 Ru; N to 2 Ru", 0.08], ["C to 2 Ru; N to 2 Ru (×2); C to 1 Ru (×2)", 0.12], ["C to 2 Ru; N to 2 Ru; C to 1 Ru (×2); N to 1 Ru", 0.14]], "structure_Å": "C1 0.00 0.00 1.55; H2 -0.89 -0.01 2.21; N3 1.03 0.86 2.03; C4 2.30 0.40 1.75; C5 3.50 1.15 1.97; H6 3.37 2.11 2.47; H7 4.37 0.58 2.30; N8 2.37 -1.02 1.47; C9 2.57 -1.84 2.68; H10 2.58 -2.90 2.40; H11 1.74 -1.66 3.39; H12 3.53 -1.58 3.16; Ru(s) -1.46 0.08 -0.25; Ru(s) 0.71 -1.36 0.20; Ru(s) 0.71 1.54 0.10; Ru(s) 3.40 1.41 -0.21; Ru(s) 3.36 -1.31 -0.30"}, "run_times": ["a search for a fragment's poses with the learned potential PET-MAD (68 atoms): 495 s on 16 vCPUs (AMD EPYC).", "relaxations with a learned potential, and not DFT (68 atoms): 29 s on one shared H100.", "rev-vdW-DF2 relaxation of a slab, 6 runs (56 to 68 atoms): 27 to 441 s each on 16 vCPUs (AMD EPYC, Intel Xeon).", "rev-vdW-DF2 single point on a slab, with a search for lower electronic states, 4 runs (56 to 68 atoms): 19 to 301 s each on 16 vCPUs (AMD EPYC, Intel Xeon).", "r²SCAN+rVV10 single point on a slab, with a search for lower electronic states, 2 runs (56 to 68 atoms): 134 to 252 s each on 16 vCPUs (AMD EPYC, Intel Xeon).", "optB88-vdW single point on a slab, with a search for lower electronic states, 2 runs (56 to 68 atoms): 44 to 45 s each on 16 vCPUs (AMD EPYC).", "RPBE single point on a slab, with a search for lower electronic states, 2 runs (56 to 68 atoms): 26 to 65 s each on 16 vCPUs (AMD EPYC, Intel Xeon).", "rev-vdW-DF2 force constants of an adsorbate by finite differences in the DFT code, 2 runs (68 atoms): 552 to 585 s each on 16 vCPUs (AMD EPYC)."]}